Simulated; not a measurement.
{"series": "Mo adatoms on faces of Ru", "what_changes": "the face", "about": "These values are gathered from the members' own records, and the series may have further members that aren't given here. A pair of members is compared in the methods that have both. The methods disagree on it if two put it in opposite orders, each by more than any stated margin, and it's otherwise too close to tell if one is within that margin. Signs are counted likewise. A percentage is null where the mean size is within the margin. Agreement between methods doesn't show that they're right.", "quantities": [{"quantity": "barrier for hopping, in the easiest direction, in eV", "methods_and_checks": ["Plane-wave PAW in the DFT code. Sites and paths were searched on a learned potential that was corrected to each member's first method, and were converged in every semilocal one, while any hybrid's values are single points. A barrier for hopping is the highest saddle on the lowest route that was found from the adatom's lowest site to a copy of it, less that site's energy. On flat faces, mostly of metals, r²SCAN+rVV10's barriers have a median error of 26% against 87 measurements, which misses our mark of 20%."], "members": [{"member": "Ru(0001)", "r²SCAN+rVV10": 0.6, "PBEsol": 0.594, "RPBE": 0.557}, {"member": "Ru(10-10)", "note": "Its own record lists a doubt.", "PBEsol": 0.399, "r²SCAN+rVV10": 0.455, "RPBE": 0.387}], "agreement": {"margin": 0.02, "all methods": {"on_each_member's_sign": {"agree": 2, "disagree": 0}, "on_each_pair's_order": {"agree": 1, "disagree": 0}}, "PBEsol against r²SCAN+rVV10": {"on_each_member's_sign": {"agree": 2, "disagree": 0}, "on_each_pair's_order": {"agree": 1, "disagree": 0}, "mean_difference": -0.031, "mean_absolute_difference_as_percent_of_the_mean_size": 5.9, "mean_absolute_difference_in_changes_between_members_as_percent_of_their_mean_size": 34.5}, "RPBE against r²SCAN+rVV10": {"on_each_member's_sign": {"agree": 2, "disagree": 0}, "on_each_pair's_order": {"agree": 1, "disagree": 0}, "mean_difference": -0.0555, "mean_absolute_difference_as_percent_of_the_mean_size": 10.5, "mean_absolute_difference_in_changes_between_members_as_percent_of_their_mean_size": 17.2}}}, {"quantity": "adsorption energy, in eV", "methods_and_checks": ["Plane-wave PAW in the DFT code. Sites and paths were searched on a learned potential that was corrected to each member's first method, and were converged in every semilocal one, while any hybrid's values are single points. An adsorption energy is from the clean slab and the free atom, and is negative where the atom binds. Against 26 measured adsorption energies of metal atoms, nearly all on metals, r²SCAN+rVV10's median error is 26% (0.53 eV; always guessing the measured median gives 15%), and it binds too strongly in 21. That misses our mark of 10%."], "members": [{"member": "Ru(0001)", "r²SCAN+rVV10": -5.057, "PBEsol": -6.111, "RPBE": -4.798}, {"member": "Ru(10-10)", "note": "Its own record lists a doubt.", "PBEsol": -6.377, "r²SCAN+rVV10": -5.216, "RPBE": -4.952}], "agreement": {"margin": 0.02, "all methods": {"on_each_member's_sign": {"agree": 2, "disagree": 0}, "on_each_pair's_order": {"agree": 1, "disagree": 0}}, "PBEsol against r²SCAN+rVV10": {"on_each_member's_sign": {"agree": 2, "disagree": 0}, "on_each_pair's_order": {"agree": 1, "disagree": 0}, "mean_difference": -1.11, "mean_absolute_difference_as_percent_of_the_mean_size": 21.6, "mean_absolute_difference_in_changes_between_members_as_percent_of_their_mean_size": 67.3}, "RPBE against r²SCAN+rVV10": {"on_each_member's_sign": {"agree": 2, "disagree": 0}, "on_each_pair's_order": {"agree": 1, "disagree": 0}, "mean_difference": 0.262, "mean_absolute_difference_as_percent_of_the_mean_size": 5.1, "mean_absolute_difference_in_changes_between_members_as_percent_of_their_mean_size": 3.1}}}]}